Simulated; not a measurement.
{"formula": "La2MgNi2", "space_group": "P4/mbm", "property": "relaxed structure and formation energy", "method": {"name": "r²SCAN", "program": "dft", "known_error": "On alloys and other crystals with few anions or none in our tests, it missed measured formation enthalpies by 0.05 eV per atom and volumes by 1.5% on average."}, "notes": ["A learned potential took the relaxation's first steps, and DFT finished it. No distortion of lower symmetry was looked for, except any that an order of spins or orbitals brings, so the crystal may be unstable against one.", "The hull is built from a list of measured and predicted phases of these elements, in the same method. Most of those were relaxed by a learned potential and then loosely by DFT, which in a few left the potential's cell as it was.", "In our tests the cohesive energies of 22 transition metals missed by 0.4 eV per atom on average, and a compound carries its elements' errors in proportion.", "The states at the Fermi level are averaged over about 0.1 eV.", "The formation energy is relative to double hcp La, hcp Mg and ferromagnetic fcc Ni."], "caution": "Some of these results are doubtful; see the notes after them.", "structure": {"cell": {"a": 7.632, "c": 3.889}, "sites": [["La", "4g", 0.1731, 0.6731, 0], ["Mg", "2b", 0, 0, 0.5], ["Ni", "4h", 0.3805, 0.8805, 0.5]], "relaxed_in": "r²SCAN", "before_relaxation": {"source": "a calculated one from the Materials Project", "space_group": "P4/mbm", "cell": {"a": 7.602, "c": 3.905}, "sites": [["La", "4g", 0.1719, 0.6719, 0], ["Mg", "2b", 0, 0, 0.5], ["Ni", "4h", 0.3799, 0.8799, 0.5]]}}, "values": {"formation_energy_eV_per_atom": -0.248, "energy_above_hull_meV_per_atom": 0, "cohesive_energy_eV_per_atom": 4.02, "band_gap_eV": 0.0, "states_at_fermi_level_per_eV_per_atom": 0.71, "unenhanced_sommerfeld_coefficient_mJ_per_K2_per_mol_of_atoms": 1.67, "density_g_per_cm3": 6.15, "volume_Å3_per_atom": 22.65, "magnetic_order": "none", "dimensions_of_bonding": 3, "is_polar": false, "nearest_neighbours_Å": {"Ni–Ni": 2.58, "La–Ni": 2.97, "Mg–Ni": 3.04}, "neighbours": {"La": "6 Ni (2 at 2.97 and 4 at 2.99 Å), 4 Mg at 3.43 Å and 7 La (1 at 3.74, 2 at 3.89 and 4 at 3.99 Å)", "Mg": "4 Ni at 3.04 Å and 8 La at 3.43 Å", "Ni": "1 Ni at 2.58 Å, 6 La (2 at 2.97 and 4 at 2.99 Å) and 2 Mg at 3.04 Å"}, "shortest_distances_of_other_pairs_Å": {"Mg–Mg": 3.89}, "lowest_mixture_of_other_formulas": [{"formula": "LaNi", "space_group": "Cmcm", "share_of_atoms": 0.6, "formation_energy_eV_per_atom": -0.264, "structure_is_from": "the Materials Project"}, {"formula": "LaMg2Ni", "space_group": "Cmcm", "share_of_atoms": 0.4, "formation_energy_eV_per_atom": -0.208, "structure_is_from": "the Materials Project"}], "energy_above_that_mixture_meV_per_atom": -6}, "notes_on_the_results": {"notes": ["Learned potentials relaxed some other structures of this formula and put them higher, and DFT didn't calculate them, so one may still be lower. The nearest is in space group Immm, and is estimated to lie about 40 meV per atom higher.", "The relaxed crystal is itself among the listed phases, one from the Materials Project, and the Materials Project or the COD lists a sample in its space group.", "No lower state came from starting with parallel or opposed spins."]}, "run_times": {"relaxation_and_ground_state": ["r²SCAN single point, 9 runs (10 atoms): from 7 s (160 k-points, light settings) to 88 s (160 k-points, spin-polarised, light settings) on 4 vCPUs (AMD EPYC), summing to 4.7 min.", "r²SCAN single point, 3 runs (20 atoms, 96 k-points, spin-polarised, light settings): 28 to 42 s each on 16 vCPUs (AMD EPYC), summing to 1.7 min.", "r²SCAN relaxation (10 atoms, 160 k-points, 5 steps): 1.7 min on 4 vCPUs (Intel Xeon).", "r²SCAN single point with band energies (10 atoms, 192 k-points, bands at 119 k-points): 12 s on 16 vCPUs (AMD EPYC).", "Together these used 56 vCPU-minutes."]}}